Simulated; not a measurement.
{"formula": "KInBr4", "space_group": "Pnna", "property": "Bader charges", "method": {"name": "r²SCAN+rVV10, with Bader's analysis of the density", "program": "our DFT code", "known_error": "In our tests on over 100 crystals, our DFT code's and VASP's mean charges of an element differed by 0.01 e in the median, and by about 0.3 e at most, in perchlorates, where our DFT code's match a calculation with all the electrons."}, "notes": ["A Bader charge is not an oxidation state: in a salt it's usually smaller, and in an alloy it also counts how the atoms share the space.", "Our own script averages the atoms' charges, and gives any maximum of the density on a bond between two like atoms of a non-metal or metalloid to those atoms.", "The remaining notes are on the crystal's structure and ground state.", "The gap of a halide in r²SCAN+rVV10 is typically 25 to 35% too narrow, by our tests."], "structure": {"cell": {"a": 7.864, "b": 10.199, "c": 10.325}, "sites": [["K", "4d", 0.177, 0.25, 0.25], ["In", "4c", 0.25, 0, 0.6793], ["Br", "8e", 0.0049, 0.546, 0.3208], ["Br", "8e", 0.1521, 0.6923, 0.9549]], "relaxed_in": "r²SCAN+rVV10", "starting_structure": "a measured one from the Crystallography Open Database"}, "values": {"mean_charges_e": {"K": 0.86, "In": 1.46, "Br": -0.58}, "mean_basin_volumes_Å3": {"K": 21.7, "In": 18.5, "Br": 41.3}}, "ground_state": {"method": "r²SCAN+rVV10", "program": "our DFT code", "energy_above_hull_meV_per_atom": 0, "magnetic_order": "none"}, "run_times": {"this_property": ["Our DFT code, r²SCAN+rVV10 single point with Bader charges (24 atoms, 54 k-points): 22 s on 16 vCPUs (AMD EPYC)."]}}